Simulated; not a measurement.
{"material": "amorphous Ga₂Ti₂O₇ on monolayer MoSe₂", "family": "amorphous insulators on monolayer channels", "design": {"channel": "MoSe2", "host": "Ga", "guest": "Ti", "share": 0.5, "nitrogen": 0}, "what": "one periodic stack of amorphous Ga₂Ti₂O₇ and monolayer MoSe₂, with two interfaces", "formula": "Ga24Mo12Ti24H8O88Se24", "method": "A stack is periodic, with one perfect trigonal prismatic sheet of 12 formula units between the two faces of a film of the insulator. The film was melted and quenched alone by the learned potential PET-MAD, with every mass set to 25 u, and four hydrogens on each face, which extra anions balance (two H₂O in an oxide). Restraints kept it within 21 Å, the anions apart, and each hydrogen on an anion near its face. That potential, with D3's dispersion, laid the sheet on the film and set the stack's height. Then r²SCAN+rVV10 relaxed its atoms for up to about eight steps at Γ, and r²SCAN at one other k-point lined up the sheet and the film's middle by the potentials at their atoms. The insulator's edges are medians over 6 cells of the glass alone, which PET-MAD quenched and r²SCAN relaxed. They are from PBE0 with 1/ε∞ of exact exchange, in one snapshot of PET-MAD's zero-point and 300 K vibrations. The sheet is cut from the 2H crystal, as r²SCAN+rVV10 relaxes that. Its edges are the free sheet's in HSE06, each moved as spin–orbit coupling moves r²SCAN's. The code is our DFT code, but for the crystal, the spin–orbit shifts and the glass's ε∞, which are VASP's.", "check_against_measurements": {"summary": "This method failed its check, against 20 barriers for holes by photoemission on MoS₂ and WS₂ of one or more layers. A change of insulator was 1.31 eV off (root mean square), where 0.5 was allowed and predicting no change gives 1.28. The values were 1.0 eV off, and the worst, one each of TiO₂ and ZnO, 2.5 eV. Three changes of channel on silica were 0.95 eV off, against 0.57. Six conduction edges by internal photoemission were from 0.4 eV too low to 1.4 eV too high. These figures are from before hydrogen was tethered to the anions in the melt. The channel's gap, which the barrier for electrons subtracts, is unchecked, as are the density, the permittivity and the bonds.", "properties": {}}, "caveats": ["The barriers rest on the dipoles of the film's faces, which the potential and the assumed amount of hydrogen set, and the standard errors leave that out. The potential feels no long-range field, and nothing keeps a film unpolarised. So a stack's barriers are for the film's middle, between faces whose own can differ by 2 eV. An insulator that is grown on a sheet may meet it quite differently, and its screening of the sheet's gap isn't included.", "A stack has a gap if r²SCAN gives it over 0.3 eV at its one k-point. The others are averaged in, and the mean is unsound if they are the majority.", "By our own rule, a cell is partly crystallised if its cations' strongest Bragg peak is over half a perfect crystal's. Glassy ones have 0.15 to 0.4 of it, and some lie between.", "The hybrid's gaps of these glasses can miss those of real films by about 2 eV either way. Silica's is 9.9 eV against a measured 8.9 (Afanas'ev and Stesmans, 2000).", "The quick quench leaves defects in some films, such as molecules of water, or silicon with under four anions."], "this_stack": {"electron_barrier_ev": 0.702, "hole_barrier_ev": 2.861, "r2scan_gap_at_one_k_point_ev": 1.507}, "mean_of_all_stacks": {"electron_barrier_ev": 0.623, "hole_barrier_ev": 2.94, "percent_with_a_gap": 100.0}, "partly_crystallised": false, "strongest_bragg_peak_of_the_cations": 0.305, "closest_pair_across_without_hydrogen": {"atoms": "Se–O", "angstrom": 3.0}, "hydrogens_on_no_anion": 0, "oxygens_with_two_or_more_hydrogens": 1, "quench_ps": 15.0, "structure_from_learned_potential": {"lattice_angstrom": [[11.46, 0.0, 0.0], [-5.73, 9.924, 0.0], [0.0, 0.0, 23.669]], "sites_fractional": [["Mo", 0.1492, 0.6345, 0.0661], ["Se", 0.8159, 0.302, 0.9948], ["Se", 0.8153, 0.2995, 0.1347], ["Mo", 0.3162, 0.9677, 0.0646], ["Se", 0.9825, 0.6318, 0.9965], ["Se", 0.9813, 0.6348, 0.1357], ["Mo", 0.1477, 0.1331, 0.0649], ["Se", 0.8164, 0.8001, 0.9931], ["Se", 0.8142, 0.8, 0.1323], ["Mo", 0.3152, 0.4683, 0.0652], ["Se", 0.9829, 0.1346, 0.994], ["Se", 0.9789, 0.1315, 0.1332], ["Mo", 0.4812, 0.8014, 0.0642], ["Se", 0.1492, 0.469, 0.9951], ["Se", 0.1483, 0.4657, 0.135], ["Mo", 0.4822, 0.301, 0.0654], ["Se", 0.1492, 0.9673, 0.9944], ["Se", 0.1497, 0.9676, 0.1339], ["Mo", 0.6483, 0.6342, 0.0635], ["Se", 0.3134, 0.3007, 0.9967], ["Se", 0.3146, 0.3008, 0.1353], ["Mo", 0.8143, 0.9664, 0.0631], ["Se", 0.4805, 0.6341, 0.9941], ["Se", 0.4831, 0.6356, 0.1334], ["Mo", 0.6487, 0.1343, 0.0644], ["Se", 0.3133, 0.8, 0.9949], ["Se", 0.3167, 0.8024, 0.1351], ["Mo", 0.815, 0.4669, 0.0658], ["Se", 0.4817, 0.1347, 0.9948], ["Se", 0.483, 0.1347, 0.1347], ["Mo", 0.9825, 0.8004, 0.0642], ["Se", 0.649, 0.4665, 0.9948], ["Se", 0.6481, 0.4695, 0.1352], ["Mo", 0.9819, 0.3006, 0.0645], ["Se", 0.6473, 0.9677, 0.9938], ["Se", 0.6492, 0.9672, 0.1338], ["O", 0.3485, 0.5085, 0.3951], ["O", 0.7072, 0.1567, 0.7219], ["O", 0.0794, 0.2457, 0.2534], ["O", 0.0692, 0.4613, 0.5892], ["O", 0.188, 0.1412, 0.7099], ["O", 0.5309, 0.2472, 0.6722], ["Ti", 0.527, 0.8524, 0.7425], ["Ga", 0.9869, 0.2763, 0.5854], ["O", 0.6832, 0.1281, 0.3309], ["O", 0.9605, 0.6926, 0.7634], ["Ga", 0.0759, 0.8109, 0.3568], ["O", 0.8686, 0.2292, 0.5285], ["O", 0.9611, 0.1972, 0.6561], ["O", 0.2593, 0.9112, 0.8548], ["Ga", 0.1947, 0.689, 0.4671], ["O", 0.2542, 0.69, 0.391], ["Ti", 0.2188, 0.3249, 0.3908], ["O", 0.4124, 0.6772, 0.7425], ["O", 0.9458, 0.1174, 0.7619], ["O", 0.9571, 0.8745, 0.353], ["O", 0.365, 0.5137, 0.2606], ["O", 0.7356, 0.3133, 0.4434], ["O", 0.1524, 0.3002, 0.8463], ["O", 0.7825, 0.56, 0.4012], ["O", 0.1326, 0.0629, 0.4523], ["O", 0.0509, 0.9538, 0.8161], ["Ga", 0.1849, 0.4258, 0.2693], ["O", 0.4543, 0.1498, 0.4231], ["Ti", 0.7655, 0.7878, 0.6716], ["Ti", 0.8085, 0.8404, 0.5281], ["O", 0.7039, 0.9008, 0.7155], ["O", 0.7033, 0.5524, 0.8335], ["Ga", 0.7986, 0.2462, 0.3883], ["O", 0.7979, 0.7092, 0.4827], ["Ti", 0.0265, 0.0939, 0.292], ["O", 0.7091, 0.6224, 0.7005], ["O", 0.0599, 0.7612, 0.4432], ["O", 0.825, 0.6452, 0.2808], ["Ti", 0.2651, 0.8902, 0.5794], ["Ti", 0.3183, 0.1168, 0.3408], ["Ti", 0.6186, 0.2299, 0.2968], ["O", 0.1998, 0.8296, 0.7567], ["O", 0.0307, 0.5261, 0.4404], ["O", 0.4694, 0.38, 0.7631], ["O", 0.1345, 0.4049, 0.3473], ["Ga", 0.2637, 0.555, 0.7051], ["Ti", 0.0554, 0.2929, 0.786], ["O", 0.4539, 0.9391, 0.7007], ["Ti", 0.3904, 0.2409, 0.7191], ["O", 0.53, 0.787, 0.3275], ["Ti", 0.6942, 0.9558, 0.3601], ["O", 0.8388, 0.8177, 0.5988], ["Ti", 0.0752, 0.7117, 0.6996], ["O", 0.7545, 0.4261, 0.7318], ["O", 0.2363, 0.9533, 0.3812], ["O", 0.3911, 0.1145, 0.7669], ["Ga", 0.7649, 0.057, 0.4946], ["O", 0.1689, 0.8327, 0.6437], ["O", 0.5808, 0.7177, 0.6317], ["O", 0.739, 0.3774, 0.2596], ["O", 0.502, 0.9195, 0.8064], ["O", 0.4363, 0.1214, 0.2868], ["O", 0.624, 0.3434, 0.3523], ["O", 0.4462, 0.5164, 0.548], ["O", 0.8076, 0.103, 0.417], ["O", 0.1684, 0.9502, 0.544], ["O", 0.5791, 0.2998, 0.5181], ["O", 0.9647, 0.9336, 0.2385], ["Ga", 0.0371, 0.0194, 0.7497], ["Ti", 0.3909, 0.5171, 0.4726], ["O", 0.434, 0.0653, 0.5984], ["O", 0.5387, 0.4683, 0.4484], ["Ga", 0.486, 0.0172, 0.4556], ["Ga", 0.1734, 0.1743, 0.5158], ["O", 0.2874, 0.5982, 0.4981], ["Ga", 0.5541, 0.3881, 0.8307], ["O", 0.1316, 0.5966, 0.7005], ["Ga", 0.9546, 0.9922, 0.4138], ["Ga", 0.4313, 0.7335, 0.3952], ["Ti", 0.5264, 0.6417, 0.2896], ["O", 0.1209, 0.23, 0.5797], ["O", 0.6022, 0.4568, 0.6101], ["O", 0.9333, 0.3433, 0.7983], ["O", 0.6215, 0.0889, 0.5075], ["Ti", 0.8069, 0.51, 0.3214], ["Ti", 0.0758, 0.5273, 0.3651], ["O", 0.3194, 0.8883, 0.4845], ["Ti", 0.3572, 0.9517, 0.7915], ["Ti", 0.4791, 0.2573, 0.5833], ["O", 0.9716, 0.7071, 0.8792], ["Ti", 0.5784, 0.3282, 0.4333], ["O", 0.3359, 0.2165, 0.5466], ["O", 0.8525, 0.4951, 0.5252], ["O", 0.1669, 0.83, 0.2722], ["Ga", 0.1885, 0.9395, 0.4648], ["O", 0.8212, 0.9815, 0.3042], ["O", 0.7555, 0.8628, 0.4039], ["Ti", 0.082, 0.8184, 0.8247], ["O", 0.1275, 0.5524, 0.2657], ["O", 0.1432, 0.6941, 0.5474], ["Ti", 0.5604, 0.0901, 0.6585], ["O", 0.3125, 0.5372, 0.6329], ["O", 0.3617, 0.3401, 0.6518], ["O", 0.6453, 0.2789, 0.8301], ["Ga", 0.8167, 0.0872, 0.7005], ["O", 0.6617, 0.7347, 0.2439], ["O", 0.4092, 0.3142, 0.8759], ["Ga", 0.5602, 0.8514, 0.5935], ["O", 0.6682, 0.8791, 0.5308], ["Ti", 0.6664, 0.6446, 0.4194], ["Ga", 0.254, 0.6076, 0.5748], ["O", 0.3378, 0.2771, 0.3662], ["O", 0.9107, 0.5844, 0.6448], ["O", 0.617, 0.6101, 0.346], ["O", 0.6601, 0.0229, 0.6264], ["Ga", 0.824, 0.8076, 0.2861], ["O", 0.0057, 0.6349, 0.3376], ["O", 0.3818, 0.7943, 0.5875], ["O", 0.7307, 0.3067, 0.6101], ["Ga", 0.7394, 0.2896, 0.5257], ["Ga", 0.9032, 0.5931, 0.4587], ["O", 0.8969, 0.395, 0.3462], ["O", 0.927, 0.8882, 0.7019], ["O", 0.1836, 0.0838, 0.2938], ["O", 0.9127, 0.0096, 0.4941], ["O", 0.5341, 0.9208, 0.4096], ["Ga", 0.7783, 0.5881, 0.7649], ["Ti", 0.4763, 0.525, 0.6195], ["O", 0.0458, 0.1514, 0.3683], ["O", 0.5315, 0.6871, 0.4473], ["Ga", 0.1679, 0.2567, 0.6591], ["O", 0.2259, 0.3296, 0.469], ["Ga", 0.9821, 0.5594, 0.5793], ["Ga", 0.7668, 0.2969, 0.7723], ["O", 0.1727, 0.3742, 0.7243], ["Ti", 0.7268, 0.4362, 0.6527], ["H", 0.1669, 0.7458, 0.2668], ["H", 0.2594, 0.9034, 0.2673], ["H", 0.0356, 0.9119, 0.2341], ["H", 0.0424, 0.5182, 0.2465], ["H", 0.2365, 0.3018, 0.8555], ["H", 0.8753, 0.6467, 0.8734], ["H", 0.4246, 0.2945, 0.9137], ["H", 0.61, 0.2007, 0.8541]]}, "structure_after_r2scan": {"lattice_angstrom": [[11.46, 0.0, 0.0], [-5.73, 9.924, 0.0], [0.0, 0.0, 23.669]], "sites_fractional": [["Mo", 0.1354, 0.5911, 0.0657], ["Se", 0.8013, 0.2574, 0.9945], ["Se", 0.8016, 0.2563, 0.1354], ["Mo", 0.3023, 0.9241, 0.0649], ["Se", 0.9682, 0.5883, 0.9954], ["Se", 0.9676, 0.5902, 0.1359], ["Mo", 0.1332, 0.0897, 0.0653], ["Se", 0.8025, 0.7566, 0.9936], ["Se", 0.802, 0.7566, 0.1336], ["Mo", 0.3024, 0.4249, 0.0657], ["Se", 0.9685, 0.091, 0.994], ["Se", 0.9655, 0.0904, 0.1339], ["Mo", 0.4685, 0.7574, 0.0647], ["Se", 0.1363, 0.4253, 0.9951], ["Se", 0.1352, 0.424, 0.1354], ["Mo", 0.4685, 0.257, 0.0659], ["Se", 0.1352, 0.9239, 0.9947], ["Se", 0.1351, 0.9234, 0.1344], ["Mo", 0.6352, 0.5904, 0.0641], ["Se", 0.3003, 0.2565, 0.9972], ["Se", 0.3007, 0.2567, 0.1363], ["Mo", 0.8013, 0.9233, 0.0639], ["Se", 0.4675, 0.59, 0.9944], ["Se", 0.4705, 0.5918, 0.1347], ["Mo", 0.6352, 0.0901, 0.0648], ["Se", 0.3009, 0.7571, 0.9947], ["Se", 0.303, 0.7582, 0.1355], ["Mo", 0.8011, 0.423, 0.0656], ["Se", 0.4686, 0.0913, 0.9949], ["Se", 0.4693, 0.0902, 0.1356], ["Mo", 0.9685, 0.7562, 0.0643], ["Se", 0.6346, 0.4222, 0.9947], ["Se", 0.635, 0.4252, 0.1356], ["Mo", 0.9683, 0.2576, 0.0645], ["Se", 0.6343, 0.9236, 0.9941], ["Se", 0.6358, 0.9234, 0.135], ["O", 0.352, 0.5158, 0.3954], ["O", 0.6949, 0.1577, 0.7261], ["O", 0.0784, 0.2511, 0.2534], ["O", 0.0722, 0.4748, 0.593], ["O", 0.1964, 0.1506, 0.7065], ["O", 0.5511, 0.268, 0.6649], ["Ti", 0.5265, 0.8341, 0.7447], ["Ga", 0.9833, 0.2899, 0.5888], ["O", 0.6889, 0.1411, 0.3339], ["O", 0.9677, 0.708, 0.7651], ["Ga", 0.0797, 0.823, 0.3556], ["O", 0.8769, 0.25, 0.5276], ["O", 0.9435, 0.1907, 0.6533], ["O", 0.2845, 0.9493, 0.8495], ["Ga", 0.1961, 0.6986, 0.4674], ["O", 0.2589, 0.6996, 0.3915], ["Ti", 0.2206, 0.3334, 0.39], ["O", 0.4162, 0.657, 0.7433], ["O", 0.9446, 0.1244, 0.7596], ["O", 0.9615, 0.8871, 0.3523], ["O", 0.3665, 0.5246, 0.2635], ["O", 0.7392, 0.3295, 0.4454], ["O", 0.1568, 0.3148, 0.8389], ["O", 0.79, 0.5789, 0.4011], ["O", 0.1342, 0.0701, 0.4507], ["O", 0.0663, 0.9725, 0.8122], ["Ga", 0.185, 0.4325, 0.2662], ["O", 0.4571, 0.1601, 0.4259], ["Ti", 0.7723, 0.7986, 0.6709], ["Ti", 0.8185, 0.8619, 0.529], ["O", 0.7053, 0.9052, 0.7142], ["O", 0.7035, 0.5649, 0.833], ["Ga", 0.8042, 0.2614, 0.3911], ["O", 0.7998, 0.7289, 0.4836], ["Ti", 0.0267, 0.1004, 0.2917], ["O", 0.7124, 0.6348, 0.7022], ["O", 0.0648, 0.7708, 0.4425], ["O", 0.8258, 0.6561, 0.2809], ["Ti", 0.2593, 0.8956, 0.5807], ["Ti", 0.3192, 0.1261, 0.3402], ["Ti", 0.6241, 0.2427, 0.2989], ["O", 0.2082, 0.8288, 0.7602], ["O", 0.0365, 0.5354, 0.4394], ["O", 0.4729, 0.3728, 0.7604], ["O", 0.1402, 0.4164, 0.3455], ["Ga", 0.2645, 0.5575, 0.7027], ["Ti", 0.0521, 0.301, 0.7813], ["O", 0.4453, 0.9072, 0.7033], ["Ti", 0.3995, 0.2459, 0.7117], ["O", 0.5363, 0.804, 0.33], ["Ti", 0.6985, 0.9709, 0.3619], ["O", 0.8461, 0.8286, 0.5983], ["Ti", 0.0763, 0.717, 0.701], ["O", 0.7613, 0.4394, 0.7325], ["O", 0.2405, 0.9638, 0.3809], ["O", 0.4193, 0.1035, 0.7403], ["Ga", 0.7725, 0.0769, 0.497], ["O", 0.1719, 0.8434, 0.6472], ["O", 0.5866, 0.7316, 0.629], ["O", 0.7439, 0.3895, 0.2614], ["O", 0.4992, 0.9024, 0.8083], ["O", 0.443, 0.1369, 0.2881], ["O", 0.6301, 0.3567, 0.3545], ["O", 0.4517, 0.5215, 0.5461], ["O", 0.8115, 0.1179, 0.4196], ["O", 0.1599, 0.95, 0.5441], ["O", 0.5796, 0.3103, 0.5218], ["O", 0.9627, 0.9408, 0.2383], ["Ga", 0.0413, 0.0336, 0.7466], ["Ti", 0.3893, 0.5258, 0.4723], ["O", 0.4182, 0.0709, 0.6053], ["O", 0.543, 0.4792, 0.4483], ["Ga", 0.4902, 0.0301, 0.4595], ["Ga", 0.1603, 0.1799, 0.5146], ["O", 0.2887, 0.607, 0.4988], ["Ga", 0.554, 0.402, 0.8312], ["O", 0.1356, 0.603, 0.7018], ["Ga", 0.9592, 0.0037, 0.4135], ["Ga", 0.4374, 0.7506, 0.3974], ["Ti", 0.5279, 0.6554, 0.2913], ["O", 0.1232, 0.2488, 0.5801], ["O", 0.613, 0.4765, 0.6097], ["O", 0.9302, 0.3504, 0.7963], ["O", 0.6262, 0.1053, 0.5112], ["Ti", 0.812, 0.5234, 0.3213], ["Ti", 0.0826, 0.5391, 0.3627], ["O", 0.3219, 0.8994, 0.486], ["Ti", 0.3729, 0.9531, 0.7874], ["Ti", 0.4676, 0.2638, 0.5828], ["O", 0.9981, 0.7326, 0.881], ["Ti", 0.5787, 0.3378, 0.4345], ["O", 0.3254, 0.2139, 0.5428], ["O", 0.8581, 0.5143, 0.5241], ["O", 0.1714, 0.8419, 0.2722], ["Ga", 0.1907, 0.9485, 0.4649], ["O", 0.821, 0.9896, 0.3056], ["O", 0.764, 0.8826, 0.4074], ["Ti", 0.1014, 0.8413, 0.8239], ["O", 0.1286, 0.5601, 0.2656], ["O", 0.144, 0.7021, 0.5482], ["Ti", 0.5321, 0.0826, 0.6694], ["O", 0.3193, 0.5445, 0.6309], ["O", 0.3722, 0.342, 0.6457], ["O", 0.6346, 0.2833, 0.8292], ["Ga", 0.8044, 0.0921, 0.6999], ["O", 0.6597, 0.7449, 0.2442], ["O", 0.4008, 0.3302, 0.8704], ["Ga", 0.5611, 0.8677, 0.5945], ["O", 0.6796, 0.9035, 0.5345], ["Ti", 0.6714, 0.6568, 0.4216], ["Ga", 0.2543, 0.617, 0.5755], ["O", 0.3417, 0.2857, 0.3683], ["O", 0.9208, 0.6083, 0.6472], ["O", 0.6252, 0.6312, 0.3474], ["O", 0.6424, 0.0349, 0.6316], ["Ga", 0.8228, 0.8166, 0.2856], ["O", 0.01, 0.6467, 0.3367], ["O", 0.3816, 0.8039, 0.5874], ["O", 0.7768, 0.3519, 0.609], ["Ga", 0.7458, 0.3093, 0.5277], ["Ga", 0.911, 0.5995, 0.4561], ["O", 0.9018, 0.4077, 0.3481], ["O", 0.9329, 0.8962, 0.7014], ["O", 0.186, 0.0932, 0.2928], ["O", 0.9283, 0.0359, 0.4978], ["O", 0.5397, 0.9351, 0.4133], ["Ga", 0.7859, 0.6013, 0.766], ["Ti", 0.4881, 0.541, 0.6169], ["O", 0.0468, 0.1619, 0.3679], ["O", 0.5325, 0.6972, 0.4485], ["Ga", 0.1786, 0.2673, 0.6555], ["O", 0.2229, 0.3376, 0.4684], ["Ga", 0.9803, 0.5683, 0.5812], ["Ga", 0.7622, 0.3046, 0.7732], ["O", 0.1672, 0.3736, 0.7169], ["Ti", 0.7344, 0.4519, 0.6527], ["H", 0.1746, 0.7595, 0.265], ["H", 0.2579, 0.9179, 0.2615], ["H", 0.0323, 0.9185, 0.2304], ["H", 0.048, 0.536, 0.2439], ["H", 0.2428, 0.3206, 0.8498], ["H", 0.9006, 0.6782, 0.8792], ["H", 0.4043, 0.3186, 0.9106], ["H", 0.6376, 0.2426, 0.8645]]}, "definitions": "The barrier for holes is the channel's valence edge less the insulator's, and that for electrons is the insulator's conduction edge less the channel's. By our own rule, the glass's valence edge passes over one filled level for every 20 anions, which in oxides usually puts it 0.2 to 0.7 eV under the highest, and with nitrogen can put it further. Its conduction edge passes over up to as many empty levels that are spread over fewer than ten atoms.", "run_times": ["r²SCAN and HSE06 on the channel in our DFT code, 2 runs (3 to 12 atoms): 10 to 58 s each on 16 vCPUs (AMD EPYC).", "melt, quench and vibrations of the glass with PET-MAD, 6 runs (110 atoms): 2,395 to 4,242 s each on 4 vCPUs (AMD EPYC).", "r²SCAN relaxation of the glass in our DFT code, 6 runs (110 atoms): 220 to 949 s each on 16 vCPUs (AMD EPYC, Intel Xeon).", "levels of the glass in our DFT code, once with HSE06 and twice with dielectric-dependent PBE0, 6 runs (110 atoms): 337 to 811 s each on 16 vCPUs (AMD EPYC, Intel Xeon).", "melt and quench of the film with PET-MAD, 16 runs (144 atoms): 2,376 to 3,022 s each on 4 vCPUs (AMD EPYC).", "relaxation of the sheet on the film with PET-MAD and D3, 16 runs (180 atoms): 436 to 710 s each on 4 vCPUs (AMD EPYC).", "r²SCAN+rVV10 relaxation of the stack in our DFT code, 16 runs (180 atoms): 80 to 238 s each on 16 vCPUs (AMD EPYC, Intel Xeon)."]}